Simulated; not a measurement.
{"step": "CCN* → CN* + C*", "face": "Rh(111)", "about": "Part of a survey of atoms and small clusters of C, B, Si and P, some with N or O, which a precursor or co-reactant might leave in the thermal atomic layer deposition of Rh on itself. The slab was cut from the crystal at rev-vdW-DF2's lattice (a = 3.811 Å), and is 6.6 Å thick, with its lowest 50% of atoms held. In rev-vdW-DF2's tests of this slab with Cl, CO and an adatom, a finer k-mesh than the energies' moved an energy of adsorption by up to 0.01 eV (0.6%), a wider cell (where the site was the same) by 0.04 eV (2.1%), and more held layers by 0.06 eV (3.0%), where the percentages are of those energies' mean size. The clean slab has no moment in rev-vdW-DF2, but r²SCAN+rVV10 has a magnetic state that is 3 meV an atom lower, which isn't used.", "method": "Plane-wave PAW DFT in our DFT code. rev-vdW-DF2 made the structures and vibrations, from starts that learned potentials proposed, and r²SCAN+rVV10, optB88-vdW and RPBE are single points on those structures. optB88-vdW is close kin to rev-vdW-DF2, so their agreement shows little, and RPBE has no dispersion, so it binds large fragments too weakly. A star marks what is adsorbed. Each fragment is alone in its cell on a clean face, where a film that grows is crowded and rough. Energies are electronic, with no zero-point energy unless they say so. The slab is Rh64, with its lowest 32 atoms held, in a cell of 1.01 nm² by 22.5 Å, with a dipole correction. Its k-mesh is 2×2 shifted for structures and 3×3 shifted for energies, which are extrapolated from a Gaussian smearing of 0.2 eV. Each energy had a search for lower electronic states. rev-vdW-DF2's also tested for a magnet, and the other methods have spin only where it found one. Wavenumbers are with the slab held still, so by the reduced mass the stretch of a bond to one of its atoms is too low, by up to about half where that atom is much the lighter. Reactants and products are each at their lowest found, and apart, from runs that aren't among those timed here. Atoms count as bonded within 1.22 times the sum of their covalent radii plus 0.1 Å, and hollows of different stacking aren't told apart.", "search": "The learned potential PET-MAD began 18 scans and 40 guesses with the bonds half made, and refined the lowest, which it also tried at 24 other places. Another learned potential climbed from 32 copies of the lowest tops. DFT tried 4 of the lowest paths, and a lower one may exist. Moves between sites and conformers are taken to be faster than the step. One calculator jumped between all these structures, which is the likely cause of any warning on its trajectory's energy.", "known_errors": ["Against 15 barriers of small molecules on Ru, Rh, Ir and NiAl, derived from measurements (three are those of functionals that match molecular beams, one of them RPBE), the mean absolute error was 0.41 eV (46% of the mean size) in rev-vdW-DF2, 0.50 (55%) in r²SCAN+rVV10, 0.35 (39%) in optB88-vdW and 0.16 (18%) in RPBE. On average rev-vdW-DF2 put the 7 from the gas 0.56 eV (77%) too low, the 5 splittings on the surface 0.29 eV (31%) too low and the 3 recombinations 0.28 eV (22%) too high. In rev-vdW-DF2, 29 differences between them of over 0.2 eV (0.87 on average) were 58% off, and 86% had the right sign. So rev-vdW-DF2 missed our pass mark (0.2 eV and 25%, with differences under 50% off and 85% right in sign). RPBE met it. Trends between faces are barely tested. No measured case had a halogen, a precursor or a large ligand, or was on Mo or a silicide.", "No measured case had B, Si, P, a bare cluster or a C–C scission, and the error in an energy of formation grows with each atom.", "A random 162 steps were searched again on PET-MAD alone, about three times as hard and from another seed. In rev-vdW-DF2 its top was over 0.1 eV lower (about 14% of a typical barrier) in 24, and that much higher in 11. Only 10 of the lower ones were converged saddles that lead to the products, and those were at most 0.5 eV lower.", "As a test of the program alone, VASP made r²SCAN+rVV10 single points on the same structures for 1099 steps of smaller fragments without spin. Its barriers differed from our DFT code's by a mean 0.004 eV (0.6% of their mean size), and by at most 0.03."], "outcome": "The top is a saddle that was converged on DFT's forces, with a negative curvature along its mode. DFT relaxations from its two sides gave the structures before and after it. Those could stop at 0.05 eV/Å, so either may be a shelf and no true minimum.", "top_above_the_reactants_eV": {"rev-vdW-DF2": 1.2, "r²SCAN+rVV10": 1.07, "optB88-vdW": 1.31, "RPBE": 1.5, "range": "0.43 eV, 34% of their mean size (0.24 eV without RPBE)"}, "reaction_energy_eV": {"rev-vdW-DF2": -0.09, "r²SCAN+rVV10": -0.38, "optB88-vdW": 0.04, "RPBE": 0.32, "range": "0.70 eV, 337% of their mean size (0.42 eV without RPBE)", "signs": "differ"}, "rates": {"about": "By transition-state theory, at kT/h over the highest in free energy of the top and the two sides, with no tunnelling, diffusion or count of equivalent paths. Where two fragments meet, a constant is per site, and is to be multiplied by both coverages. The adsorbate's atoms vibrate harmonically on a rigid slab, with imaginary modes and those under 50 cm⁻¹ raised to that, which understates the entropy of what is loosely bound.", "°C": [200, 300, 400], "forward": {"rev-vdW-DF2_zero_point_change_to_the_top_eV": -0.08, "rev-vdW-DF2_prefactor_over_the_top_at_300_°C_per_s": "2.1e+12", "log10_rate_constant_per_s": {"rev-vdW-DF2": [0.4, 2.5, 4.0], "r²SCAN+rVV10": [1.7, 3.6, 4.9], "optB88-vdW": [-0.8, 1.5, 3.2], "RPBE": [-2.9, -0.2, 1.7], "range": [4.6, 3.8, 3.2], "range_without_RPBE": [2.5, 2.1, 1.7]}}, "backward": {"rev-vdW-DF2_zero_point_change_to_the_top_eV": -0.02, "rev-vdW-DF2_prefactor_over_the_top_at_300_°C_per_s": "6.5e+12", "log10_rate_constant_per_s": {"rev-vdW-DF2": [-0.6, 1.7, 3.4], "r²SCAN+rVV10": [-2.5, 0.2, 2.1], "optB88-vdW": [-0.5, 1.9, 3.5], "RPBE": [0.4, 2.6, 4.1], "range": [2.9, 2.4, 2.0], "range_without_RPBE": [2.0, 1.7, 1.4]}}}, "in_rev-vdW-DF2": {"apart": {"CCN*": "C to 3 Rh", "C*": "C to 3 Rh", "CN*": "C to 3 Rh; N to 2 Rh"}, "along_the_path": {"before": {"eV_against_the_top_on_the_structures_mesh": -0.67, "parting_C1–C2_Å": 1.38, "bonded": "C to 3 Rh (×2); N to 1 Rh"}, "top": {"eV_against_the_top_on_the_structures_mesh": 0.0, "parting_C1–C2_Å": 1.84, "bonded": "C to 3 Rh; C to 2 Rh; N to 1 Rh"}, "after": {"eV_against_the_top_on_the_structures_mesh": -1.04, "parting_C1–C2_Å": 3.01, "bonded": "C to 3 Rh (×2); N to 1 Rh"}}, "at_the_top": {"bonds_to_the_slab_Å": {"C1–Rh(s)": [1.9, 1.92, 2.02], "C2–Rh(s)": [1.97, 2.29], "N3–Rh(s)": [2.28]}, "own_bonds_Å": {"C1–C2": 1.84, "C2–N3": 1.21}, "bader_charge_e": -0.73, "bader_charges_e": {"C1": -0.34, "C2": 0.67, "N3": -1.06}, "work_function_eV": {"clean": 5.43, "with_it": 5.81}, "d_band_centre_of_the_bonded_atoms_when_clean_eV": -1.77, "largest_move_of_a_slab_atom_Å": 0.13, "wavenumbers_cm-1": "460i 139 190 260 377 441 491 531 1762", "structure_Å": "C1 0.00 0.00 1.13; C2 -0.75 -1.59 1.66; N3 -0.42 -2.57 2.29; Rh(s) -1.55 -0.73 0.08; Rh(s) -0.12 1.63 0.12; Rh(s) 1.34 -0.77 0.03; Rh(s) -0.10 -3.14 0.11"}}, "run_times": ["a search for a fragment's poses with the learned potential PET-MAD (67 atoms): 521 s on 16 vCPUs (Intel Xeon).", "a search for a step's saddles with the learned potential PET-MAD (67 atoms): 400 s on 16 vCPUs (AMD EPYC).", "rev-vdW-DF2 search for a saddle and its ends in our DFT code, with the learned potential PET-MAD choosing the steps, 2 runs (67 atoms): 457 to 1,857 s each on 16 vCPUs (AMD EPYC, Intel Xeon).", "rev-vdW-DF2 relaxation of a slab in our DFT code (64 atoms): 27 s on 16 vCPUs (AMD EPYC).", "rev-vdW-DF2 single point on a slab in our DFT code, with a search for lower electronic states, 3 runs (64 to 67 atoms): 21 to 264 s each on 16 vCPUs (AMD EPYC).", "r²SCAN+rVV10 single point on a slab in our DFT code, with a search for lower electronic states, 2 runs (64 to 67 atoms): 103 to 212 s each on 16 vCPUs (AMD EPYC, Intel Xeon).", "optB88-vdW single point on a slab in our DFT code, with a search for lower electronic states, 2 runs (64 to 67 atoms): 43 to 143 s each on 16 vCPUs (AMD EPYC, Intel Xeon).", "RPBE single point on a slab in our DFT code, with a search for lower electronic states, 2 runs (64 to 67 atoms): 26 to 34 s each on 16 vCPUs (AMD EPYC).", "searches for saddles and their ends with a learned potential, and not DFT (67 atoms): 23 s on one shared H100.", "rev-vdW-DF2 force constants of an adsorbate by finite differences in our DFT code (67 atoms): 257 s on 16 vCPUs (AMD EPYC)."]}